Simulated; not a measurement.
{"formula": "Ce2CuSbS5", "space_group": "Ima2", "property": "a calculation that gave no result", "of": {"calculation": "the dielectric response"}, "method": {"name": "the dielectric response, for the crystal as relaxed in r²SCAN", "program": "dft"}, "notes": ["Perturbation theory here doesn't take r²SCAN with spin. So this calculation moves atoms for the vibrations and the Born charges, and takes the electronic permittivity from HSE06, or failing that from PBEsol. It also repeats the whole in PBEsol, for comparison.", "The remaining notes are on the crystal's structure and ground state.", "r²SCAN leaves the 4f electron of trivalent Ce at the Fermi level, which can make an insulator a metal. A partly filled 4f shell has several states in r²SCAN, and a calculation can end in one that is up to 0.1 eV per atom above the lowest.", "Beside the open 4f shell of trivalent Ce, Eu or Yb, the gap in r²SCAN usually opens at the 4f levels, and was 4 to 8 times too narrow in our tests on five oxides.", "r²SCAN can choose the wrong magnetic order, or give one to a crystal that really has none."], "caution": "The crystal's structure or ground state is in some doubt; see the notes after the results.", "structure": {"cell": {"a": 13.255, "b": 7.535, "c": 7.65}, "sites": [["Ce", "4a", 0, 0, 0], ["Ce", "4b", 0.25, 0.139, 0.3849], ["Cu", "4a", 0, 0, 0.5339], ["Sb", "4b", 0.25, 0.6759, 0.2178], ["S", "4b", 0.25, 0.5094, 0.498], ["S", "8c", 0.1052, 0.1828, 0.6703], ["S", "8c", 0.1015, 0.6572, 0.8304]], "relaxed_in": "r²SCAN", "starting_structure": "a measured one from the Crystallography Open Database"}, "ground_state": {"method": "r²SCAN", "program": "dft", "energy_above_hull_meV_per_atom": 29, "magnetic_order": "antiferromagnetic"}, "notes_on_the_results": {"notes": ["The electrons, or their response, did not reach self-consistency.", "The remaining notes are on the crystal's structure and ground state.", "The ground state's band edges weren't searched for again with spin–orbit coupling, so its gap with that may be too wide."]}, "run_times": {"this_calculation": ["r²SCAN finite-difference Γ-point phonons with their ground state, with its SCF unconverged, 2 runs (36 atoms, 64 k-points, spin-polarised): 25 to 34 min each on 16 vCPUs (Intel Xeon)."]}}